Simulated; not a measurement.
{"reaction": "YCp2Br → YCp2 + Br", "what": "Loss of Br from bromobis(cyclopentadienyl)yttrium as a radical, in the gas", "ligands": {"Cp": "cyclopentadienyl"}, "about": "Each species is calculated as one uncharged molecule in vacuum, in its lowest form found, whatever its form in a real solid, liquid or vapour. Molecules are chosen to fill series, and some have never been made.", "series": ["Loss of Br from MCp2Br as a radical, in the gas", "Loss of X from YCp2X as a radical, in the gas", "Loss of Br from YBrZ2 as a radical, in the gas"], "method": {"program": "The DFT code, in Gaussian basis sets, with all electrons and scalar relativity (X2C).", "structures": "Shapes, conformers and spins were searched with the learned potential OrbMol-v2. The lowest few of each spin were then relaxed in PBE0-D3(BJ), which also gave the harmonic vibrations. That used x2c-TZVPPall on C and H, and the energies' basis on other atoms.", "energies": "Single points on those structures, each with a search for lower electronic states, in x2c-TZVPPall (quadruple zeta from K on) with added diffuse functions, and with no counterpoise correction. Open shells are unrestricted, and so is a singlet where that lowers it. Each species has the spin that is lowest in ωB97M-V, which is the main method. ωB97M(2) is a double hybrid. Its second-order term can fail badly for a partly filled d shell, above all in the first row.", "CCSD(T)": "On restricted Hartree–Fock orbitals, in x2c-TZVPPall, plus MP2's change on going to x2c-QZVPPall with added diffuse functions. Hf to Hg instead have cc-pwCVTZ-PP and cc-pwCVQZ-PP, with core potentials. The valence is correlated, with any shells just under it, and the rest is frozen. It isn't extrapolated to a complete basis.", "thermal_terms": "An ideal gas at 1 bar, of rigid rotors with PBE0-D3(BJ)'s unscaled harmonic vibrations. The entropy of modes under about 100 cm⁻¹ is damped by Grimme's formula. Only one conformer counts, so entropies and free energies of floppy molecules are rough. All the methods share these terms, and the spin–orbit shift.", "charges_and_bond_orders": "Intrinsic charges and spin populations come from the DFT code's own form of intrinsic atomic orbitals, and bond orders are Wiberg–Mayer indices in similar orbitals.", "spin_orbit_coupling": "Its shift is that of self-consistent two-component PBE0, in a triple-zeta basis with spin–orbit core potentials on heavy atoms. A light degenerate radical has its first-order lowering instead, and a free F, Cl or Br atom has its hydride's shift plus that lowering (an atom's from the DFT code's built-in PBE atom)."}, "check_against_measurements": "This reaction counts as unchecked, as the check had too few cases like it. On 30 measured transition metals' bond enthalpies (nearly all to F, Cl or methyl, and none of them to Zr or Hf), ωB97M-V is off by a mean of 18 kJ/mol (4.8%), and passes the marks that were set beforehand.", "check_of_the_search": "Of 139 random reactions that were searched again, with 2.5 times the effort and other random starts, 0 of 263 species and 2 of 32 saddles came out over 4 kJ/mol lower. The largest fall in a barrier was 41 kJ/mol (13%). The reaction enthalpies moved by a mean of 0.1 kJ/mol (0.04%). That leaves out 1 whose repeat hadn't ended.", "doubts": ["Some of these results are doubtful; see the notes after them."], "products_less_reactants": {"enthalpy_at_298_K_kJ_per_mol": {"ωB97M-V": 474.4, "PBE0-D3(BJ)": 469.6, "r²SCAN-D4": 473.4, "ωB97M(2)": 472.0, "CCSD(T)": 477.8}, "its_parts_kJ_per_mol": {"ωB97M-V electronic energy": 492.4, "spin–orbit shift": -15.6, "PBE0-D3(BJ) zero-point energy": -3.4, "heating to 298 K": 0.9}, "ωB97M-V_Gibbs_energy_at_1_bar_kJ_per_mol": {"298 K": 436, "500 K": 409, "700 K": 382}, "D3(BJ)_dispersion's_part_of_PBE0's_value_kJ_per_mol": 11.6}, "the_broken_bond_in_PBE0-D3(BJ)": {"ligand": "Br", "distances_Å": {"Y–Br": 2.66}, "bond_order": 0.85, "relaxed_force_constant_N_per_m": 129, "ligand's_intrinsic_charge_e": -0.47, "ligand's_Bader_charge_e": -0.75, "electronic_energy_to_part_the_unrelaxed_fragments_kJ_per_mol": 488, "their_relaxation_afterwards_kJ_per_mol": {"the rest": -1, "the ligand": 0}}, "ceilings_on_the_rate": {"method": "A rough ceiling, as no path was searched: the equilibrium constant, times the rate at which the two products would rejoin if every collision of hard spheres 5 Å across did so, and at most kT/h. A barrier to rejoining, a change of spin or the need to line up makes the real rate lower, perhaps by powers of ten. It's the forward rate alone, in the high-pressure limit, so a small molecule at a reactor's pressure can be far slower, and a surface far faster. The rates aren't checked against measurements, and an error of 10 kJ/mol changes one 8-fold at 300 °C. The methods share their entropies, whose error can be tenfold too, and isn't in the spread.", "200 °C": {"log10_of_the_rate_per_s": {"ωB97M-V": -35.9, "PBE0-D3(BJ)": -35.4, "r²SCAN-D4": -35.8, "ωB97M(2)": -35.6, "CCSD(T)": -36.3}, "spread_across_methods_in_powers_of_ten": 0.9, "in_ωB97M-V": {"set_by": "the products' parting", "ΔH_kJ_per_mol": 474, "log10_of_the_prefactor_of_exp(−ΔH/RT)_per_s": 16.4}}, "300 °C": {"log10_of_the_rate_per_s": {"ωB97M-V": -26.7, "PBE0-D3(BJ)": -26.3, "r²SCAN-D4": -26.7, "ωB97M(2)": -26.5, "CCSD(T)": -27.1}, "spread_across_methods_in_powers_of_ten": 0.7, "in_ωB97M-V": {"set_by": "the products' parting", "ΔH_kJ_per_mol": 474, "log10_of_the_prefactor_of_exp(−ΔH/RT)_per_s": 16.4}}, "400 °C": {"log10_of_the_rate_per_s": {"ωB97M-V": -20.3, "PBE0-D3(BJ)": -19.9, "r²SCAN-D4": -20.2, "ωB97M(2)": -20.1, "CCSD(T)": -20.6}, "spread_across_methods_in_powers_of_ten": 0.6, "in_ωB97M-V": {"set_by": "the products' parting", "ΔH_kJ_per_mol": 473, "log10_of_the_prefactor_of_exp(−ΔH/RT)_per_s": 16.4}}}, "species": [{"species": "YCp2Br", "name": "bromobis(cyclopentadienyl)yttrium", "formula": "C10H10BrY", "spin": "singlet", "starts_relaxed": {"by the learned potential": 32, "by DFT, until clearly higher": 1}, "in_PBE0-D3(BJ)": {"bonds_to_the_centre": [{"ligand": "Cp", "count": 2, "binds": "by 5 of its 5 possible donor atoms", "distances_Å": {"Y–C": [2.607, 2.61, 2.612, 2.616, 2.616]}, "sum_of_those_bonds'_orders": 1.08, "ligand's_intrinsic_charge_e": -0.37}, {"ligand": "Br", "count": 1, "distances_Å": {"Y–Br": 2.66}, "bond_order": 0.85, "relaxed_force_constant_N_per_m": 129, "ligand's_intrinsic_charge_e": -0.47}], "angles_degrees": {"Br–Y–Cp": [114], "Cp–Y–Cp": [133]}, "centre's_charge_e": {"intrinsic": 1.21, "Bader": 1.97}, "dipole_moment_D": 3.76, "highest_filled_level_eV": -6.63, "orbital_gap_eV": 4.95, "zero_point_energy_kJ_per_mol": 442.4, "entropy_at_298_K_J_per_mol_K": 473, "strongest_harmonic_infrared_bands_[cm⁻¹,km/mol]": [[208, 22], [326, 48], [802, 344], [807, 69], [1039, 65]], "atoms_Å": "Y 0.000 0.000 0.000; C -0.195 -0.821 2.472; C -1.029 -1.674 1.728; C -0.210 -2.449 0.876; C 1.132 -2.082 1.107; C 1.143 -1.068 2.085; H -0.526 -0.101 3.206; H -2.106 -1.711 1.785; H -0.549 -3.215 0.192; H 1.998 -2.504 0.619; H 2.022 -0.590 2.493; C 1.837 1.495 -1.104; C 2.338 0.176 -1.149; C 1.527 -0.565 -2.032; C 0.531 0.301 -2.538; C 0.725 1.574 -1.968; H 2.250 2.311 -0.527; H 3.195 -0.197 -0.609; H 1.659 -1.605 -2.294; H -0.243 0.039 -3.246; H 0.114 2.446 -2.142; Br -2.226 1.448 0.154"}}, {"species": "YCp2", "name": "bis(cyclopentadienyl)yttrium", "formula": "C10H10Y", "spin": "doublet", "⟨S²⟩_in_ωB97M-V": 0.751, "starts_relaxed": {"by the learned potential": 32, "by DFT, until clearly higher": 3}, "in_PBE0-D3(BJ)": {"bonds_to_the_centre": [{"ligand": "Cp", "count": 2, "binds": "by 5 of its 5 possible donor atoms", "distances_Å": {"Y–C": [2.611, 2.612, 2.614, 2.622, 2.627]}, "sum_of_those_bonds'_orders": 1.11, "ligand's_intrinsic_charge_e": -0.4}], "angles_degrees": {"Cp–Y–Cp": [136]}, "centre's_charge_e": {"intrinsic": 0.79, "Bader": 1.38}, "centre's_intrinsic_spin_population": 0.97, "dipole_moment_D": 0.14, "highest_filled_level_eV": -3.43, "orbital_gap_eV": 1.95, "zero_point_energy_kJ_per_mol": 439.0, "entropy_at_298_K_J_per_mol_K": 425, "strongest_harmonic_infrared_bands_[cm⁻¹,km/mol]": [[788, 168], [795, 180], [851, 52], [1038, 49], [3229, 101]], "atoms_Å": "Y 0.000 0.000 0.000; C 0.299 0.209 -2.585; C 0.656 -1.117 -2.268; C 1.850 -1.074 -1.516; C 2.226 0.276 -1.367; C 1.263 1.071 -2.023; H -0.562 0.514 -3.163; H 0.127 -2.008 -2.573; H 2.388 -1.929 -1.133; H 3.102 0.641 -0.851; H 1.276 2.148 -2.100; C -2.515 0.608 -0.362; C -2.476 -0.087 0.864; C -1.775 0.711 1.792; C -1.385 1.902 1.142; C -1.846 1.837 -0.189; H -2.990 0.266 -1.269; H -2.919 -1.052 1.060; H -1.582 0.462 2.825; H -0.852 2.728 1.589; H -1.716 2.599 -0.943"}}, {"species": "Br", "name": "bromine atom", "formula": "Br", "smiles": "[Br]", "spin": "doublet", "⟨S²⟩_in_ωB97M-V": 0.752}], "notes_on_the_results": {"doubts": ["The DFT code warned of YCp2 in CCSD(T) (large singles), so that method's value is less sure."]}, "run_times": ["search over shapes, conformers and spins, with the learned potential OrbMol-v2, 2 runs (21 to 22 atoms): 103 to 171 s each on 4 vCPUs (AMD EPYC).", "PBE0-D3(BJ) relaxations and vibrations, in the DFT code (22 atoms): 285 s on 16 vCPUs (AMD EPYC).", "single points in four functionals, with PBE0's charges and bond orders, in the DFT code (22 atoms): 195 s on 16 vCPUs (AMD EPYC).", "PBE0-D3(BJ) relaxations and vibrations, in the DFT code (21 atoms): 814 s on 8 vCPUs (AMD EPYC).", "single points in four functionals, with PBE0's charges and bond orders, in the DFT code (21 atoms): 491 s on 8 vCPUs (AMD EPYC).", "PBE0-D3(BJ) relaxations and vibrations, in the DFT code (1 atoms): 7 s on 4 vCPUs (Intel Xeon).", "single points in four functionals, with PBE0's charges and bond orders, in the DFT code (1 atoms): 12 s on 4 vCPUs (Intel Xeon).", "PBE0 single points without and with spin–orbit coupling, in the DFT code, 2 runs (21 to 22 atoms): 33 to 301 s each on 8 vCPUs (AMD EPYC).", "CCSD(T) in a triple-zeta basis, and MP2 in a quadruple-zeta one, in the DFT code, 2 runs (21 to 22 atoms): 40 to 146 s each on one H200.", "PBE0 single points without and with spin–orbit coupling, in the DFT code (2 atoms): 3 s on 4 vCPUs (AMD EPYC).", "CCSD(T) in a triple-zeta basis, and MP2 in a quadruple-zeta one, in the DFT code (1 atoms): 4 s on 4 vCPUs (AMD EPYC).", "PBE0-D3(BJ) single points of the two unrelaxed fragments, in the DFT code (21 atoms): 39 s on 8 vCPUs (AMD EPYC)."]}